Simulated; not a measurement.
{"material": "Pnma SrRuO₃(010) on Cmcm YGe₃(010)", "family": "joints between two conductors", "design": {"substrate": "YGe3", "film": "SrRuO3", "fit": 1}, "method": "One abrupt interface between two stoichiometric slabs in vacuum, at 0 K, with the film strained to the substrate. Indices are on the axes of each space group's standard setting. Each crystal was relaxed beforehand in r²SCAN+rVV10 in VASP. The learned potential PET-MAD ranked its faces and endings, and with D3 chose the arrangement, and but for magnetic metals and some other magnets set the film's thinning and inner displacements and each slab's far face, which DFT holds as they are. r²SCAN+rVV10 in our DFT code (PAW, 480 eV, dipole correction) relaxed up to 6 Å on each side of the interface, and the same atoms of each slab alone, for up to three pairs of endings. The values are those of the pair with the highest work of separation less the cost of its two cuts, which is the potential's less what the bare slabs gain in DFT.", "check_against_measurements": {"summary": "The works were compared with published values for 30 pairs. The 6 pairs of solid elements, whose values rest on estimated surface energies, were 0.27 J/m² off (root mean square), but the 24 of a metal on a carbide, nitride or boride, mostly measured as liquid drops and then raised by 28% (the median by which the solid metals' calculated surface energies exceed their liquids' measured surface tensions), were 1.3 J/m² too high on average, and their differences hardly beat predicting none (1.15 against 1.26 J/m²). The work functions of 41 faces, nearly all of elements, were 0.31 eV off, and 0.11 eV too low on average. Works between other compounds, and the distance, are unchecked. About a fifth of the library was added after this comparison: most of its magnets, ordered alloys and semimetals, every crystal of over 24 atoms, and those with Pr, Nd or a noble gas.", "properties": {"work of separation": {"bar": "missed, with an error in a change of 1.18 J/m², against a bar of 0.45 and 1.44 for predicting no change", "least_change_taken_as_resolved": "1.45 J/m²"}, "contact potential": {"bar": "missed, with an error in a change of 0.41 eV, against a bar of 0.30 and 0.82 for predicting no change", "least_change_taken_as_resolved": "0.45 eV"}}}, "warnings": ["Nothing tests how far the two crystals would react in time, or whether this interface could be grown. Other faces, endings or oxygen contents can give very different values."], "substrate": {"formula": "YGe3", "space_group": "Cmcm", "lattice_lengths_A": [3.998, 21.045, 3.886], "face": "(010)", "cells_in_the_ending": 1, "outer_planes_before_relaxing": "Y, Ge at 1.0 Å, Ge at 2.6 Å", "on_the_relaxed_bare_face": "each element's outermost atom lies at a depth of 0.0 Å for Y and 0.6 Å for Ge", "bare_work_function_eV": 2.74}, "film": {"formula": "SrRuO3", "space_group": "Pnma", "lattice_lengths_A": [5.531, 7.848, 5.568], "face": "(010)", "cells_in_the_ending": 1, "outer_planes_before_relaxing": "Ru₂O₂, O₂ at 0.5 Å, Sr₂O₂ at 2.2 Å", "on_the_relaxed_bare_face": "each element's outermost atom lies at a depth of 0.0 Å for O, 0.3 Å for Ru and 2.1 Å for Sr", "note": "The lattice lengths are the unstrained crystal's, and the bare levels the strained film's.", "bare_work_function_eV": 4.82}, "fit": "1 cell of SrRuO₃(010) on 2 of YGe₃(010), with [001] along [101], in 31.1 Å² and 62 atoms; the film is strained by +1.9% and −1.0% in the plane and −0.5% along its normal", "values": {"work_of_separation_J_per_m2": 5.32, "shortest_distance_across_A": 2.15, "contact_potential_eV": 2.08}, "standard_errors": {}, "definitions": {"work_of_separation_J_per_m2": "The energy to part the interface into two relaxed slabs, with the film still strained.", "shortest_distance_across_A": "The shortest distance between an atom of the substrate and one of the film.", "contact_potential_eV": "The film's work function less the substrate's, on the bare faces that join."}, "search": ["the learned potential PET-MAD, with D3's dispersion, relaxed 48 placings of 6 pairs of endings, and has a work of separation of 5.32 J/m² for this one", "YGe₃ ends, before relaxing and in one cell of its face, in Y, Ge at 1.0 Å, Ge at 2.6 Å", "SrRuO₃ ends, before relaxing and in one cell of its face, in Ru₂O₂, O₂ at 0.5 Å, Sr₂O₂ at 2.2 Å", "in the search, ferromagnetic SrRuO₃ kept its bulk's structure throughout"], "other_endings": [], "bonding": "shortest distance across 2.15 Å (O–Y, the film's atom first); contacts within 1.17 times their covalent radii and 0.7 Å of both atoms' shortest: O–Y 19.3 per nm² at 2.15–2.52 Å, Ru–Ge 6.4 per nm² at 2.45–2.46 Å", "structure": {"cell_A": [[3.886, 3.998, 0.0], [-3.886, 3.998, 0.0], [0.0, 0.0, 43.2]], "symbols": "Ge Ge Ge Ge Y Ge Ge Y Ge Ge Ge Ge Y Ge Ge Y Ge Ge Ge Ge Y Ge Ge Y Ge Ge Ge Ge Y Ge Ge Y Sr Sr O O O O Ru Ru O O Sr Sr O O O O Ru Ru O O Sr Sr O O O O Ru Ru O O", "substrate_atoms": 32, "positions_from_the_learned_potential_A": [[0.97, 2.0, 6.56], [-0.97, 4.0, 6.59], [0.98, 2.01, 9.04], [-0.98, 4.0, 9.09], [-0.97, 6.0, 11.35], [-2.91, 4.0, 12.32], [-0.97, 4.0, 13.91], [0.97, 2.0, 14.88], [-2.91, 4.0, 17.12], [-0.97, 6.0, 17.16], [-2.91, 4.0, 19.59], [-0.97, 6.0, 19.63], [-0.97, 4.0, 21.87], [0.97, 2.01, 22.8], [-0.94, 5.99, 24.31], [1.02, 3.95, 25.46], [0.97, 6.0, 6.56], [2.92, 4.0, 6.59], [0.98, 6.0, 9.04], [2.91, 4.0, 9.09], [-0.97, 2.0, 11.35], [0.97, 4.0, 12.32], [2.91, 4.0, 13.91], [0.97, 6.0, 14.88], [0.97, 4.0, 17.12], [-0.97, 2.0, 17.16], [0.97, 4.0, 19.59], [-0.97, 2.0, 19.63], [2.92, 4.0, 21.86], [0.98, 6.0, 22.75], [-1.0, 1.94, 24.31], [-2.88, 3.93, 25.5], [-3.09, 4.14, 36.64], [0.82, 4.16, 36.64], [-0.82, 2.27, 36.64], [-1.25, 5.82, 36.64], [2.61, 4.06, 34.91], [0.89, 6.29, 34.91], [-1.05, 6.06, 34.69], [-1.05, 2.06, 34.69], [-0.82, 4.06, 34.47], [0.89, 1.83, 34.47], [-2.89, 3.99, 32.74], [0.97, 3.96, 32.74], [-1.28, 1.86, 32.74], [-0.85, 6.3, 32.74], [0.89, 1.83, 31.01], [-0.82, 4.06, 31.01], [-1.05, 2.06, 30.79], [-1.05, 6.06, 30.79], [0.89, 6.29, 30.56], [2.61, 4.06, 30.56], [-3.09, 4.14, 28.83], [0.82, 4.16, 28.83], [-0.82, 2.27, 28.83], [-1.25, 5.82, 28.83], [2.61, 4.06, 27.11], [0.89, 6.29, 27.11], [-1.05, 6.06, 26.88], [-1.05, 2.06, 26.88], [-0.82, 4.06, 26.66], [0.89, 1.83, 26.66]], "relaxed_positions_A": [[0.97, 2.0, 6.56], [-0.97, 4.0, 6.59], [0.98, 2.01, 9.04], [-0.98, 4.0, 9.09], [-0.97, 6.0, 11.35], [-2.91, 4.0, 12.32], [-0.97, 4.0, 13.91], [0.97, 2.0, 14.88], [-2.91, 4.0, 17.12], [-0.97, 6.0, 17.16], [-2.91, 4.0, 19.59], [-0.97, 6.0, 19.63], [-0.97, 3.99, 21.85], [0.98, 2.01, 22.8], [-0.91, 5.98, 24.28], [0.98, 3.9, 25.47], [0.97, 6.0, 6.56], [2.92, 4.0, 6.59], [0.98, 6.0, 9.04], [2.91, 4.0, 9.09], [-0.97, 2.0, 11.35], [0.97, 4.0, 12.32], [2.91, 4.0, 13.91], [0.97, 6.0, 14.88], [0.97, 4.0, 17.12], [-0.97, 2.0, 17.16], [0.97, 4.0, 19.59], [-0.97, 2.0, 19.63], [2.93, 3.99, 21.84], [0.98, 5.99, 22.71], [-1.01, 1.9, 24.28], [-2.84, 3.96, 25.49], [-3.11, 4.15, 36.7], [0.81, 4.17, 36.7], [-0.83, 2.28, 36.7], [-1.26, 5.83, 36.7], [2.6, 4.07, 34.97], [0.88, 6.3, 34.97], [-1.06, 6.07, 34.75], [-1.06, 2.07, 34.75], [-0.84, 4.07, 34.52], [0.88, 1.84, 34.52], [-2.91, 4.0, 32.8], [0.95, 3.97, 32.8], [-1.29, 1.87, 32.8], [-0.86, 6.31, 32.8], [0.88, 1.85, 31.1], [-0.86, 4.07, 31.06], [-1.06, 2.07, 30.83], [-1.06, 6.08, 30.83], [0.88, 6.3, 30.63], [2.61, 4.07, 30.66], [-3.09, 4.19, 28.98], [0.77, 4.17, 28.97], [-0.82, 2.22, 28.91], [-1.24, 5.87, 28.91], [2.46, 4.05, 27.12], [0.92, 6.49, 27.17], [-0.98, 6.09, 26.72], [-1.08, 2.0, 26.73], [-0.71, 4.04, 26.8], [0.91, 1.72, 26.73]], "largest_force_eV_per_A": 0.066}, "run_times": ["structure search with the learned potential PET-MAD and D3 (62 atoms): 129 s on 16 vCPUs (AMD EPYC).", "r²SCAN+rVV10 relaxation of a slab in our DFT code, 2 runs (30 to 62 atoms): 99 to 749 s each on 16 vCPUs (AMD EPYC).", "r²SCAN+rVV10 single point of a slab in our DFT code, 2 runs (30 to 62 atoms): 63 to 871 s each on 16 vCPUs (Intel Xeon).", "r²SCAN+rVV10 relaxation of a slab in our DFT code (32 atoms): 97 s on 16 vCPUs (AMD EPYC).", "r²SCAN+rVV10 single point of a slab in our DFT code (32 atoms): 105 s on 16 vCPUs (Intel Xeon)."]}